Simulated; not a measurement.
{"formula": "PdPS", "space_group": "Pbcn", "property": "point defect", "of": {"defect": "P vacancy"}, "method": {"name": "r²SCAN+rVV10 supercell at one k-point, searched from several starting structures in PBEsol, corrected for its size, and set against HSE06's band edges", "program": "VASP 6.6.1, with our DFT code for the band edges and the permittivity, and pydefect 0.10.1 for the correction", "known_error": "This sort of defect wasn't checked systematically, but donors' levels deeper than 0.1 eV were 0.4 eV from measured ones on average, and anion vacancies' 0.6 eV; formation energies were 0.5 eV off for Schottky and Frenkel pairs, nearly all in halides, and a like calculation of neutral oxygen vacancies was 0.8 eV off."}, "notes": ["Charges from +3 to −1 were calculated, in a supercell of 96 atoms whose images lie 11.4 Å apart. There, at one mean-value k-point, away from Γ, VASP relaxed 15 defect structures with PBEsol, and then, with r²SCAN+rVV10, the best at each charge that the defect held. A relaxation stops, often at its first step in the second functional, once it is predicted to gain under 4 meV more in the first or 8 meV in the second, and that gain is counted. One that runs out of steps may have up to 50 meV left. The size correction (after Kumagai and Oba) uses a static permittivity taken as 8.4 to 15.9 by axis. In our DFT code's perturbation theory with r²SCAN a polar vibration is too near zero in frequency to fix the permittivity, and that vibration is taken as real and very soft."], "caution": "Some of these results are doubtful; see the notes after them.", "values": {"host_band_gap_eV": 1.81, "stable_charges": null, "transition_levels": null, "formation_energy_with_fermi_level_at_valence_band_top_eV": {"0": 1.91}, "formation_energy_with_fermi_level_in_mid_gap_eV": 1.91, "growth_for_these_energies": {"favours_the_defect": "most", "chemical_potentials_from_elements_at_0_K_eV": {"P": -0.58}, "in_equilibrium_with": ["solid PdS from the Materials Project"]}, "opposite_growth": {"chemical_potentials_from_elements_at_0_K_eV": {"P": -0.2}, "in_equilibrium_with": ["solid PdP₂ from the Materials Project", "solid P₄S₇ from the Materials Project"], "adds_to_formation_energy_eV": 0.38}, "unpaired_electrons": {"0": 1}}, "structure": {"cell": {"a": 13.397, "b": 5.686, "c": 5.705}, "sites": [["Pd", "8d", 0.1128, 0.2468, 0.1588], ["P", "8d", 0.0815, 0.1305, 0.7811], ["S", "8d", 0.1525, 0.364, 0.5455]], "relaxed_in": "r²SCAN+rVV10", "starting_structure": "a calculated one from the Materials Project"}, "ground_state": {"method": "r²SCAN+rVV10", "program": "our DFT code", "energy_above_hull_meV_per_atom": 0, "magnetic_order": "none"}, "notes_on_the_results": {"notes": ["Aligned by the mean electrostatic potential, HSE06's valence-band top lies 0.53 eV below r²SCAN+rVV10's, and its conduction-band bottom 0.24 eV above r²SCAN+rVV10's, whose gap is 1.03 eV with the supercell's settings. Unless it is said below, a deep level stays put while those edges move, so its depth changes by that edge's shift.", "The defect came out neutral at every Fermi level, but that isn't settled, and it may well have a level in the gap. It isn't known whether the defect can turn positive. It isn't known whether the defect can turn negative.", "At a charge of 0, with one unpaired electron and 34% of the atoms' spin on two Pd, one S atom nearby moves 1.9 Å, into the empty site, and then has 1 P at 2.16 Å and 2 Pd at 2.37 to 2.40 Å.", "This method gives each carrier all of its band edge's move from r²SCAN to HSE06, or none of it, though a carrier may really take a part. Carriers in a wide orbital are given all of it, which raises the calculated state by 1.1 eV at a charge of +1 and 0.5 eV at −1, and may be too much. So the energy at a charge of +1 or −1 turns on that, and isn't settled. That leaves the list of stable charges unsettled.", "The charge +1 would be stable if its energy weren't taken to move with the valence-band top from r²SCAN to HSE06. In our runs HSE06 gave about two thirds of such defects a positive charge, so any level near that band may be wrong, and +1 may be stable.", "These numbers aren't settled, and are only for information. The only charge that came out stable is 0. With the Fermi level at the valence-band top, the formation energy came out at 2.04 eV at a charge of +1 and 3.75 eV at −1.", "In our runs such a defect very seldom keeps an odd electron at every Fermi level, so another stable charge and its level may well have been missed. At a charge of 0 it has in effect become S on P's site beside a vacancy of S. No barrier to that change was calculated, so a plain vacancy may persist, with other levels. Only the nearest neighbours are listed, so longer bonds may be left out.", "The remaining notes are on the crystal's structure and ground state.", "Learned potentials relaxed some other structures of this formula and put them higher, and DFT didn't calculate them, so one may still be lower.", "At its size, the gap in r²SCAN+rVV10 is typically 20 to 40% too narrow, by our tests, and can be under half the real one."]}, "run_times": {"this_property": ["Our DFT code, r²SCAN single point (24 atoms, 24 k-points): 19 s on 4 vCPUs (Intel Xeon 6975P-C).", "Our DFT code, r²SCAN single point (24 atoms, 100 k-points): 8 s on 16 vCPUs (AMD EPYC).", "Our DFT code, r²SCAN single point with band energies, 2 runs (24 atoms): 10 s (75 k-points, bands at 4 k-points) and 24 s (24 k-points, bands at 73 k-points) on 16 vCPUs.", "Our DFT code, r²SCAN single point with band energies, 3 runs (24 atoms, 24 k-points): from 17 s (bands at 31 k-points) to 67 s (bands at 41 k-points) on 4 vCPUs, summing to 1.9 min.", "Our DFT code, HSE06 single point with band energies (24 atoms, 36 k-points, bands at 4 k-points): 3.2 min on 32 vCPUs (AMD EPYC).", "Our DFT code, r²SCAN DFPT Γ-point phonons, permittivity and Born charges with their ground state (24 atoms, 60 k-points, further k-points of its own for the field's response): 2.9 min on 16 vCPUs (AMD EPYC).", "pydefect, finite-size charge corrections, 15 runs: 2 to 4 s each on 4 vCPUs, summing to 40 s.", "Its runs, timed or not, include those on the perfect crystal, and any on an element, but not those behind its hull of competing phases."]}}